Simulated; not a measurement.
{"formula": "Y2Ni4IrGe3", "space_group": "P-4m2", "property": "plasma frequency and Fermi velocity", "method": {"name": "r²SCAN", "program": "The DFT code and BoltzTraP2 26.3.1", "known_error": "In our tests on 28 metals, its plasma frequencies missed the measured ones by 13% in the median and were mostly too high, most of all in the magnets Fe and FeSn, at 1.7 and 2.6 times the measured."}, "notes": ["BoltzTraP2 interpolated the bands from 2100 irreducible k-points. The sums over the Fermi surface are at 300 K, without spin–orbit coupling. The plasma frequency is Drude's, unscreened. All electrons are taken to have one mean free path λ, which isn't calculated. Correlations that make electrons heavier are left out."], "values": {"plasma_frequency_eV": 4.06, "rms_fermi_velocity_1e5_m_per_s": 3.49, "resistivity_times_mean_free_path_1e-16_ohm_m2": 11.2, "lowest_plasma_frequency_eV": 2.23, "highest_plasma_frequency_eV": 4.71, "resistivity_times_mean_free_path_along_best_axis_1e-16_ohm_m2": 8.71, "resistivity_times_mean_free_path_along_worst_axis_1e-16_ohm_m2": 26.4}, "structure": {"cell": {"a": 3.972, "c": 9.99}, "sites": [["Y", "2g", 0, 0.5, 0.2499], ["Ni", "1a", 0, 0, 0], ["Ni", "1b", 0.5, 0.5, 0], ["Ni", "2g", 0, 0.5, 0.6407], ["Ir", "1c", 0.5, 0.5, 0.5], ["Ge", "1d", 0, 0, 0.5], ["Ge", "2g", 0, 0.5, 0.8727]], "relaxed_in": "r²SCAN", "starting_structure": "a calculated one from the Alexandria database"}, "ground_state": {"method": "r²SCAN", "program": "dft", "energy_above_hull_meV_per_atom": 79, "magnetic_order": "none"}, "notes_on_the_results": {"notes": ["The plasma frequency is 4.71 eV in the ab plane and 2.23 along c, with a root mean square of 4.06. On their own k-mesh, these sums have 0.82 states per eV and atom at the Fermi level.", "The resistivity times λ is 8.71 × 10⁻¹⁶ Ω m² in the ab plane and 26.4 along c, with a harmonic mean of 11.2."]}, "run_times": {"this_property": ["r²SCAN single point with band energies (10 atoms, 294 k-points, bands at 56 k-points): 27 s on 4 vCPUs (AMD EPYC).", "r²SCAN single point with band energies, 9 runs (10 atoms, 294 k-points): from 13 s (bands at 140 k-points) to 37 s (bands at 1,050 k-points) on 16 vCPUs, summing to 4.0 min.", "BoltzTraP2, band interpolation and Boltzmann transport, 5 runs (10 atoms, 9 bands): from 4 s (56 irreducible k-points) to 34 s (2,100 irreducible k-points) on 4 vCPUs (AMD EPYC), summing to 58 s.", "Together these used 70 vCPU-minutes."]}}